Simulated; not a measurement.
{"formula": "PdAg5", "space_group": "Immm", "property": "relaxed structure and formation energy", "method": {"name": "r²SCAN", "program": "dft", "known_error": "On alloys and other crystals with few anions or none in our tests, it missed measured formation enthalpies by 0.05 eV per atom and volumes by 1.5% on average. Its competing phases and elements may have used any of our builds. Put on one zero, their energies agreed within 0.13 meV per atom in nine of ten, but about one magnetic run in fifty ended in another state."}, "notes": ["A learned potential took the relaxation's first steps, and DFT finished it. No distortion of lower symmetry was looked for, except any that an order of spins or orbitals brings, so the crystal may be unstable against one.", "The hull is built from a list of measured and predicted phases of these elements, in the same method. Most of those were relaxed by a learned potential and then loosely by DFT, which in a few left the potential's cell as it was.", "In our tests the cohesive energies of 22 transition metals missed by 0.4 eV per atom on average, and a compound carries its elements' errors in proportion.", "The states at the Fermi level are averaged over about 0.1 eV.", "A label such as Ag1 counts that element's sites, in the structure's order.", "The formation energy is relative to fcc Pd (ferromagnetic in r²SCAN, unlike the real metal; the moments lower that metal by about 10 meV per Pd atom) and fcc Ag."], "structure": {"cell": {"a": 4.625, "b": 5.536, "c": 8.043}, "sites": [["Pd", "2a", 0, 0, 0], ["Ag", "2d", 0.5, 0, 0.5], ["Ag", "8l", 0, 0.2518, 0.3336]], "relaxed_in": "r²SCAN", "before_relaxation": {"source": "a calculated one from the Alexandria database", "space_group": "Immm", "cell": {"a": 4.701, "b": 5.599, "c": 8.104}, "sites": [["Pd", "2a", 0, 0, 0], ["Ag", "2d", 0.5, 0, 0.5], ["Ag", "8l", 0, 0.2517, 0.3331]]}}, "values": {"formation_energy_eV_per_atom": 0.028, "energy_above_hull_meV_per_atom": 80, "cohesive_energy_eV_per_atom": 3.05, "band_gap_eV": 0.0, "states_at_fermi_level_per_eV_per_atom": 0.26, "unenhanced_sommerfeld_coefficient_mJ_per_K2_per_mol_of_atoms": 0.61, "density_g_per_cm3": 10.41, "volume_Å3_per_atom": 17.16, "magnetic_order": "none", "dimensions_of_bonding": 3, "is_polar": false, "nearest_neighbours_Å": {"Ag–Ag": 2.68, "Pd–Ag": 2.77}, "neighbours": {"Pd": "14 Ag (2 at 2.77, 8 at 3.00 and 4 at 3.02 Å)", "Ag1": "2 Pd at 2.77 Å and 12 Ag at 3.01 Å", "Ag2": "8 Ag at 2.68 to 3.01 Å and 3 Pd (2 at 3.00 and 1 at 3.02 Å)"}, "lowest_mixture_of_other_formulas": [{"formula": "PdAg7", "space_group": "Fm-3m", "share_of_atoms": 0.667, "formation_energy_eV_per_atom": -0.039, "structure_is_from": "Alexandria"}, {"formula": "PdAg3", "space_group": "P4/mmm", "share_of_atoms": 0.333, "formation_energy_eV_per_atom": -0.075, "structure_is_by_analogy": true}], "energy_above_that_mixture_meV_per_atom": 79}, "notes_on_the_results": {"notes": ["The crystal lies 80 meV per atom above another structure of this formula, one from Alexandria in space group Cmmm. That structure has a formation energy of −0.052 eV per atom and 16.8 Å³ per atom, and is listed with 6 atoms in its primitive cell. On its own mesh of k-points, that structure's gap is zero in r²SCAN.", "No lower state came from starting with parallel or opposed spins."]}, "run_times": {"relaxation_and_ground_state": ["The learned potential PET-MAD, first guess at the structure, which DFT may not use (6 atoms): 12 s on 4 vCPUs (Intel Xeon).", "r²SCAN single point, 8 runs: from 5 s (6 atoms, 96 k-points, spin-polarised) to 19 s (12 atoms, 192 k-points, spin-polarised, light settings) on 4 vCPUs (AMD EPYC), summing to 68 s.", "r²SCAN single point, 3 runs (12 atoms, 192 k-points, spin-polarised, light settings): 7 to 14 s each on 16 vCPUs, summing to 28 s.", "r²SCAN relaxation (6 atoms, 384 k-points, 5 steps): 11 s on 4 vCPUs (AMD EPYC).", "r²SCAN relaxation (6 atoms, 864 k-points, 4 steps): 6 s on 16 vCPUs (AMD EPYC).", "r²SCAN single point with band energies (6 atoms, 576 k-points, bands at 306 k-points): 8 s on 16 vCPUs (Intel Xeon).", "Together these used 17 vCPU-minutes."]}}